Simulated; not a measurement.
{"formula": "LiSr3Be3(BO3)3F4", "space_group": "R3m", "property": "electric field gradients and quadrupole couplings", "method": {"name": "r²SCAN", "program": "dft", "known_error": "In our tests on 74 crystals, 83 quadrupole couplings of various elements lay typically 10% from the measured ones, and within 25% four times in five, though small ones can be far off."}, "notes": ["The gradients are for atoms at rest. Vzz is the tensor's principal value of largest size. A coupling is the size of eQVzz/h, for the isotope's tabulated quadrupole moment Q (Stone, IAEA, INDC(NDS)-0833, 2021). A site's number counts its element's sites in the structure's order.", "The remaining notes are on the crystal's structure and ground state.", "The gap in r²SCAN is typically 20 to 30% too narrow, by our tests."], "caution": "Some of these results are doubtful; see the notes after them.", "values": {"sites": {"Li": {"Vzz_1e21_V_per_m2": 0.153, "asymmetry": 0.0, "isotope": "7Li", "quadrupole_coupling_size_MHz": 0.148, "highest_NQR_line_MHz": 0.074}, "Sr": {"Vzz_1e21_V_per_m2": -2.61, "asymmetry": 0.38, "isotope": "87Sr", "quadrupole_coupling_size_MHz": 19.2, "highest_NQR_line_MHz": 3.16}, "Be": {"Vzz_1e21_V_per_m2": 0.73, "asymmetry": 0.1, "isotope": "9Be", "quadrupole_coupling_size_MHz": 0.936, "highest_NQR_line_MHz": 0.469}, "B": {"Vzz_1e21_V_per_m2": 2.74, "asymmetry": 0.02, "Vzz_axis": "at 90° to its shortest bond (to O)", "isotope": "11B", "quadrupole_coupling_size_MHz": 2.69, "highest_NQR_line_MHz": 1.35}, "O1": {"Vzz_1e21_V_per_m2": -7.26, "asymmetry": 0.53, "isotope": "17O", "quadrupole_coupling_size_MHz": 4.49, "highest_NQR_line_MHz": 1.28}, "O2": {"Vzz_1e21_V_per_m2": 5.83, "asymmetry": 0.83, "isotope": "17O", "quadrupole_coupling_size_MHz": 3.61, "highest_NQR_line_MHz": 0.981}, "F1": {"Vzz_1e21_V_per_m2": -6.04, "asymmetry": 0.0}, "F2": {"Vzz_1e21_V_per_m2": 0.71, "asymmetry": 0.15}}}, "structure": {"cell": {"a": 10.45, "c": 8.321}, "sites": [["Li", "3a", 0, 0, -0.0008], ["Sr", "9b", 0.1329, 0.8671, 0.7229], ["Be", "9b", 0.2427, 0.7573, 0.0248], ["B", "9b", 0.1569, 0.8431, 0.2509], ["O", "9b", 0.2315, 0.7685, 0.2139], ["O", "18c", 0.0066, 0.2449, 0.2705], ["F", "3a", 0, 0, 0.3261], ["F", "9b", 0.2449, 0.7551, 0.562]], "relaxed_in": "r²SCAN", "starting_structure": "a calculated one from the Materials Cloud three-dimensional crystals database, as copied in the data set Massive Atomic Diversity"}, "ground_state": {"method": "r²SCAN", "program": "dft", "energy_above_hull_meV_per_atom": 50, "magnetic_order": "none"}, "notes_on_the_results": {"notes": ["Among the atoms of B, Vzz lies along 3 different directions.", "By Löwdin's projections, B's p orbital along the axis of Vzz holds 0.52 electrons, and the two across it 0.64 each on average. These counts move charge from anions to cations, so they compare only between sites with like neighbours, and to about 0.03 electron. In our tests an imbalance of under 0.2 electron followed the gradient poorly.", "Where the asymmetry is near 1, Vzz's sign and axis say little."]}, "run_times": {"this_property": ["r²SCAN single point with electric field gradients (23 atoms, 180 k-points): 18 s on 4 vCPUs (AMD EPYC).", "r²SCAN single point (23 atoms, 180 k-points): 25 s on 4 vCPUs (AMD EPYC).", "Together these used 2.9 vCPU-minutes."]}}